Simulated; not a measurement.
{"formula": "VPd2Pt5", "space_group": "Pbam", "property": "electric field gradients and quadrupole couplings", "method": {"name": "r²SCAN", "program": "our DFT code", "known_error": "These runs use our DFT code's usual PAW data, as the ground state did."}, "notes": ["The gradients are for atoms at rest. Vzz is the tensor's principal value of largest size. A coupling is the size of eQVzz/h, for the isotope's tabulated quadrupole moment Q (Stone, IAEA, INDC(NDS)-0833, 2021). A site's number counts its element's sites in the structure's order.", "Spin–orbit coupling is left out, which can move the gradients at and beside Pt. In our tests it moved some heavy elements' by next to nothing, and Bi's in Bi₂Se₃ by over half.", "The gradients are those of the magnetic state, whose order, uneven filling of the orbitals or slight distortion can give a site a gradient or an asymmetry that the structure's symmetry forbids. Where it makes a site's atoms differ, the largest is given. An NQR line leaves out the hyperfine field of that order, which would split it.", "The remaining notes are on the crystal's structure and ground state.", "r²SCAN can give a metal moments that are too large, or that the real one lacks, and can choose the wrong order."], "caution": "Some of these results are doubtful; see the notes after them.", "structure": {"cell": {"a": 5.518, "b": 11.072, "c": 3.902}, "sites": [["V", "2a", 0, 0, 0], ["Pd", "4h", 0.2467, 0.1232, 0.5], ["Pt", "2c", 0, 0.5, 0], ["Pt", "4g", 0.0038, 0.7577, 0], ["Pt", "4h", 0.2465, 0.8803, 0.5]], "relaxed_in": "r²SCAN", "starting_structure": "a calculated one from the Alexandria database"}, "values": {"sites": {"V": {"Vzz_1e21_V_per_m2": -1.67, "asymmetry": 0.23, "isotope": "51V", "quadrupole_coupling_size_MHz": 2.09, "highest_NQR_line_MHz": 0.446}, "Pd": {"Vzz_1e21_V_per_m2": -2.51, "asymmetry": 0.07, "isotope": "105Pd", "quadrupole_coupling_size_MHz": 40.1, "highest_NQR_line_MHz": 12.0}, "Pt1": {"Vzz_1e21_V_per_m2": 6.87, "asymmetry": 0.66, "Vzz_axis": "towards a neighbouring V"}, "Pt2": {"Vzz_1e21_V_per_m2": 4.71, "asymmetry": 0.08, "Vzz_axis": "towards a neighbouring Pt"}, "Pt3": {"Vzz_1e21_V_per_m2": -5.45, "asymmetry": 0.19, "Vzz_axis": "at 42° to its shortest bond (to Pd)"}}}, "ground_state": {"method": "r²SCAN", "program": "our DFT code", "energy_above_hull_meV_per_atom": 33, "magnetic_order": "ferromagnetic"}, "notes_on_the_results": {"notes": ["By Löwdin's projections in our DFT code, Pt1's d orbitals hold 8.96 electrons, and dxy + dx²−y² − (dxz + dyz)/2 − dz² is +0.05, with z along the axis of Vzz; Pt2's d orbitals hold 9.00 electrons, and dxy + dx²−y² − (dxz + dyz)/2 − dz² is +0.03, with z along the axis of Vzz; Pt3's d orbitals hold 8.96 electrons, and dxy + dx²−y² − (dxz + dyz)/2 − dz² is 0.00, with z along the axis of Vzz. These counts move charge from anions to cations, so they compare only between sites with like neighbours, and to about 0.03 electron. A positive imbalance makes Vzz more positive, but uneven p orbitals, which aren't counted, often outweigh it.", "The gradient at Pd, Pt1, Pt2 and Pt3 is what is left of large parts that cancel. In our repeats of gradients over 0.3 × 10²¹ V/m² that passed our other checks, our DFT code's and VASP's sizes differed by over a quarter at 3 of 36 sites of Pd.", "At V and Pd, a coarser mesh of k-points may change the gradient by up to a quarter, or by 0.04 × 10²¹ V/m² where it is small.", "We haven't compared a gradient at Pt1, Pt2 and Pt3 with measurement, so the known error doesn't cover it."]}, "run_times": {"this_property": ["Our DFT code, r²SCAN single point with electric field gradients (16 atoms, 800 k-points, spin-polarised): 1.7 min on 16 vCPUs (Intel Xeon).", "Our DFT code, r²SCAN single point with electric field gradients on a coarser k-mesh as a check (16 atoms, 378 k-points, spin-polarised): 74 s on 16 vCPUs (Intel Xeon).", "Our DFT code, r²SCAN single point (16 atoms, 448 k-points, spin-polarised): 3.2 min on 16 vCPUs (Intel Xeon).", "Together these used 98 vCPU-minutes."]}}